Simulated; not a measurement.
{"formula": "SmRh2", "space_group": "Fd-3m", "property": "relaxed structure and ground state", "method": {"name": "MS2", "program": "VASP 6.6.1", "in_general": "The crystal is relaxed with density functional theory in VASP, a plane-wave PAW code, using MS2, a meta-GGA functional, with spin. DFT starts from a learned potential's guess (PET-MAD or PET-OMat) where that lies near the starting structure, and from the starting structure too where the guess goes far. A few collinear magnetic orders are tried wherever a moment survives, and the relaxation keeps the starting symmetry unless such an order lowers it. All this is at 0 K, for perfectly ordered crystals, without zero-point energy, spin–orbit coupling, a Hubbard U or long-range dispersion forces. VASP gives the energies, forces and stresses, and our own optimiser moves the atoms and the cell, with the stress corrected for the finite cutoff. In our tests, runs on one structure settled in states up to 0.17 eV per atom apart, and volumes were up to 8% too small.", "caveats": ["Holding 4f in the core can leave false steps in formation energy against La and Lu, which keep it in the valence. We haven't measured them in MS2. A frozen 4f shell overstates the lanthanides' contraction. In our r²SCAN tests against measured cells, insulators' volumes were typically 2% too large with Pr or Nd and 1 to 2% too small with Dy to Tm, against 0.5% too large with Y, La or Lu.", "Our PAW files hold the 4f electrons of Sm in the core, as those of a trivalent ion, so its 4f moments and levels are left out unless a method treats that shell by name."]}, "notes": ["Sm is calculated as trivalent, with its 4f electrons held in the core, so their moment and levels are left out.", "Holding 4f in the core can leave false steps in formation energy against La and Lu, which keep it in the valence. We haven't measured them in MS2. A frozen 4f shell overstates the lanthanides' contraction. In our r²SCAN tests against measured cells, insulators' volumes were typically 2% too large with Pr or Nd and 1 to 2% too small with Dy to Tm, against 0.5% too large with Y, La or Lu."], "values": {"volume_Å3_per_atom": 17.6, "density_g_per_cm3": 11.2, "formation_energy_eV_per_atom": -0.66, "band_gap_eV": 0.0, "magnetic_order_without_4f_moments": "none"}, "structure": {"origin_choice": 2, "cell": {"a": 7.503}, "sites": [["Sm", "8a", 0.125, 0.125, 0.125], ["Rh", "16d", 0.5, 0.5, 0.5]], "relaxed_in": "MS2", "starting_structure": "a measured one from the Crystallography Open Database", "before_relaxation": {"space_group": "Fd-3m", "origin_choice": 2, "cell": {"a": 7.54}, "sites": [["Sm", "8a", 0.125, 0.125, 0.125], ["Rh", "16d", 0.5, 0.5, 0.5]]}}, "measured": ["Measured at an unlisted temperature: a = 7.540 Å (Zeitschrift für Metallkunde 64, 197, 1973; COD 1538084). The relaxed volume is 1.5% smaller."], "notes_on_the_results": {"notes": ["Relaxed SmRh₂: space group Fd-3m, 6 atoms in the primitive cell, 17.60 Å³ per atom, 11.20 g/cm³", "Neighbours: Sm has 12 Rh at 3.11 Å and 4 Sm at 3.25 Å. Rh has 6 Rh at 2.65 Å and 6 Sm at 3.11 Å [icosahedron].", "Formation energy: −0.660 eV per atom, from rhombohedral Sm (space group R-3m) and fcc Rh (space group Fm-3m).", "Magnetism: no moments. No lower state came from starting with parallel spins. Sm's 4f moment is left out, since its 4f electrons are held in the core.", "Band gap (MS2): none, so it is a metal. The density of states at the Fermi level, averaged over about 0.1 eV, is 0.43 per eV per atom."]}, "run_times": {"this_calculation": ["The learned potential PET-OMat, first guess at the structure, which DFT may not use (6 atoms): 7 s on 4 vCPUs (AMD EPYC).", "VASP, MS2 single point, 4 runs (6 atoms): from 52 s (6×6×6 k-mesh, light settings) to 1.9 min (6×6×6 k-mesh, spin-polarised, light settings) on 4 vCPUs, summing to 5.5 min.", "The learned potential PET-OMat, finite-difference Hessian to precondition DFT's relaxation (6 atoms): 11 s on 4 vCPUs (AMD EPYC).", "VASP, MS2 relaxation (6 atoms, 6×6×6 k-mesh, 3 steps): 3.0 min on 4 vCPUs (AMD EPYC).", "VASP, MS2 single point with band energies (6 atoms, 432 k-points, bands at 45 k-points): 3.8 min on 4 vCPUs (AMD EPYC).", "Together these used 50 vCPU-minutes."]}}